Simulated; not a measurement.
{"formula": "B6P", "space_group": "R-3m", "property": "elastic stiffness", "method": {"name": "r²SCAN, from the stresses under strains of about 1% with the atoms relaxed, at 0 K", "program": "dft", "known_error": "In our tests of r²SCAN on semiconductors and insulators without moments, the bulk modulus was typically 6% from the measured one (167 crystals), and the shear modulus 4%, mostly too high (57)."}, "notes": ["The constants are the independent ones, in Voigt's notation, with x along a and y in the plane of a and b.", "The first three moduli are a polycrystal's, as Hill's means of Reuss's and Voigt's bounds, and they give the sound speeds and the Debye temperature. The hydrostatic bulk modulus is a single crystal's, in the limit of zero pressure. The minimum conductivity is Cahill's estimate of what vibrations alone would carry in the same solid fully disordered, at high temperature, and isn't the crystal's.", "An elastically stable crystal can still have unstable vibrations.", "The remaining notes are on the crystal's structure and ground state.", "The gap in r²SCAN is typically 20 to 30% too narrow, by our tests."], "values": {"bulk_modulus_GPa": 207, "shear_modulus_GPa": 203, "young_modulus_GPa": 459, "poisson_ratio": 0.13, "elastically_stable": true, "elastic_constants_GPa": {"C11": 494, "C12": 86.6, "C13": 70.2, "C33": 427, "C44": 209, "C14": -7.9}, "density_g_per_cm3": 2.61, "hydrostatic_bulk_modulus_GPa": 206, "bulk_modulus_bounds_GPa": [206, 208], "shear_modulus_bounds_GPa": [203, 204], "universal_anisotropy_index": 0.02, "bulk_over_shear_modulus": 1.02, "young_moduli_along_x_y_z_GPa": [470, 470, 410], "linear_compressibilities_along_x_y_z_per_TPa": [1.5, 1.5, 1.85], "longitudinal_sound_speed_km_per_s": 13.5, "transverse_sound_speed_km_per_s": 8.83, "mean_sound_speed_km_per_s": 9.68, "debye_temperature_K": 1400, "minimum_lattice_thermal_conductivity_W_per_m_K": 4.1}, "measured": ["The measured bulk modulus is 192 ± 11 GPa, at 300 K, by x-ray diffraction under pressure, on a powder (Solozhenko et al., arXiv:1612.05384, 2016).", "The measured isotropic shear modulus is 205 GPa, taking Poisson's ratio as 0.11, by nanoindentation, on a polycrystal (Solozhenko and Bushlya, arXiv:1901.06272, 2019).", "The measured isotropic Young's modulus is 454 GPa, by nanoindentation, on a fine-grained polycrystal (Solozhenko and Bushlya, arXiv:1901.06272, 2019).", "The measured hardness is 35 GPa, a Vickers hardness, under 3 N, by microindentation, on a fine-grained polycrystal (Solozhenko and Bushlya, arXiv:1901.06272, 2019).", "Crystals usually soften as they warm, so a modulus that is measured at room temperature tends to lie below the true one at 0 K.", "A hardness depends on the load, and on the sample's defects and grain size.", "Measured: C33 360 GPa.", "Measured: Debye temperature 1160 K (boron carbide type, from elastic constants, sound velocities).", "Measured: Poisson's ratio 0.11 (polycrystal, derived from nanoindentation modulus and X-ray bulk modulus).", "Measured: Young's modulus 454 GPa (polycrystal, nanoindentation).", "Measured: bulk modulus 192 GPa (rhombohedral, alpha-boron related, powder, 300 K, synchrotron X-ray diffraction in diamond anvil cell).", "Measured: density 2.6 g/cm³ (rhombohedral).", "Measured: density 2.597 g/cm³ (boron carbide type, 300 K, X-ray).", "Measured: density 2.599 g/cm³ (boron carbide type, 300 K, pycnometric).", "Measured: shear modulus 205 GPa (polycrystal, derived from nanoindentation modulus and X-ray bulk modulus)."], "structure": {"cell": {"a": 5.98, "c": 11.829}, "sites": [["B", "18h", 0.1046, 0.8954, 0.3826], ["B", "18h", 0.1555, 0.8445, 0.5284], ["P", "6c", 0, 0, 0.0948]], "relaxed_in": "r²SCAN", "starting_structure": "a calculated one from the Materials Project"}, "ground_state": {"method": "r²SCAN", "program": "dft", "energy_above_hull_meV_per_atom": 0, "magnetic_order": "none"}, "run_times": {"this_property": ["r²SCAN relaxation in a fixed cell for the elastic constants, 4 runs (14 atoms, 175 k-points): from 7 s to 13 s (both of those: 5 steps) on 16 vCPUs, summing to 39 s."]}}